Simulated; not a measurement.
{"property": "hyperfine couplings of a paramagnetic defect, as ESR and ENDOR would see them", "host": "quartz-type GeO₂", "formula": "GeO2", "defect": "N on a site of O next to N on a site of O", "symbol": "N_O–N_O", "charge": 1, "spin_S": "1/2", "method": "Every coupling is calculated by DFT, and not measured, in the plane-wave PAW program VASP 6.6.1 (a patched build), with the tensors as in Szász, Hornos, Marsman and Gali (Phys. Rev. B 88, 075202). Each is under its method's name: the screened hybrid HSE06; DD-PBE0, an unscreened hybrid with a share of 1/ε∞ = 0.339 of exact exchange (with ε∞ from r²SCAN in our DFT code); the meta-GGA r²SCAN; or the GGA PBEsol. With less exact exchange a trapped carrier tends to spread further. The cell has 126 sites, on r²SCAN's lattice from our DFT code, with the Γ point alone, a cutoff of 400 eV and the PAW files Ge_d_GW, N and O. The starting structure and the spin came from an earlier search over sites, shapes and spins, in r²SCAN and HSE06 in our DFT code. HSE06 relaxed it at that spin, aiming at forces under 0.05 eV/Å. Each method was then made self-consistent at that one structure and spin, from HSE06's orbitals. The contact term includes VASP's perturbative term for the core's polarisation at N and O, which VASP finds with a GGA's potential in every method. It leaves out the frozen core's polarisation at Ge. The calculation is scalar-relativistic, with no spin–orbit coupling, and so has no g shift and no orbital term. It has no vibrations either. Nuclear spins, moments and abundances are from EasySpin's table, after Stone (IAEA INDC(NDS)-0658 and 0650).", "lab_check": "For nuclei other than transition-metal guests' own, the method passed its check against 73 measured couplings of 45 centres: HSE06's median error in a coupling's size was 7%, with 65 within 30%. DD-PBE0's was 7%, r²SCAN's 10% and PBEsol's 19%. HSE06's median error in 16 measured quadrupole couplings' sizes was 8%, and 58 of 71 centres had the point group of their source's model. Signs weren't checked, and many of the measured values were read from abstracts or from others' tables. Another 8 measured centres have no finished calculation.", "known_error": "In tests in HSE06 on a few centres, the largest coupling of the atom with the most spin changed by up to 7% in a cell twice as large (5 centres, in SiC, AlN, Si₃N₄ and HfO₂), by up to 3% with a higher cutoff and finer grids (9 centres), and by under 1% when relaxed further (10). In the first two of those tests, weaker couplings changed by up to 11% and 6%. All of those were at the Γ point. For five more centres in smaller cells of InGaZnO₄, In₂O₃ and ZnO, three of them at a mean-value point, the higher cutoff and finer grids changed none by over 4%. In narrower gaps the spin reaches further, and the errors are larger: for Se⁺ in Si, in PBEsol, 512 sites on a mesh changed the nearest Si's coupling by about 20%, and a weaker one by over a factor of two. Each PAW file was tested on a few small radicals or free ions, against all-electron X2C in PySCF in the same functional, with the coupling's operator by our own code. Each isotope below has VASP's error in a for the worst test with s-like spin, and for the worst with pure p or d spin, whose a comes from polarisation alone, where there was such a test. Those errors are percentages of the all-electron HSE06 value, and a positive one lies on the side away from zero. With p or d spin, much of r²SCAN's and PBEsol's difference from HSE06 in a is this error in the core's treatment, so b and the atoms' spins compare the functionals more fairly. The field gradients weren't tested in that way. Quadrupole couplings of B, Zn, Ga, Ge and In may be somewhat off. Searching 61 defects again, with three times the random moves, found a lower state at 7 of their 183 stable charges (4%).", "definitions": "Couplings are for H = S·A·I, with the state's whole spin S, and include the sign of the isotope's magnetic moment. The isotropic part a is the contact term. The axial part b is half of the dipolar principal value of largest size, so an axial tensor has a + 2b along its axis and a − b across it. At g = 2, 28.0 MHz splits a line by 1 mT. Vzz is the electric field gradient's principal value of largest size, and η is |Vxx − Vyy|/|Vzz|. In the methods other than HSE06, b and Vzz are from the principal values whose axes lie nearest to HSE06's. An atom's spin is the net spin, in electrons, of all the space that is nearer to it than to any other atom, so a vacancy's is shared among its neighbours. The parts by angular momentum are those within its PAW sphere, which misses much of a diffuse orbital and can take in some of a neighbour's. Places are in Å from the defect's middle. They and the axes are in the Cartesian frame of the primitive cell below. A small v is a vacancy.", "structure_in_HSE06": {"in_words": "One N lies 0.46 Å from a 2-fold site of O, with 1 N at 1.35 Å and 2 Ge at 1.92 to 1.96 Å. One N lies between the sites, with 1 N at 1.35 Å and 2 Ge at 1.95 to 1.96 Å. A 2-fold site of O is empty, 2.74 Å from the N and 1.44 Å from the N. Those two atoms are 1.35 Å apart.", "atoms_as_element_x_y_z_spin": ["N 0.08 -1.25 0.52 0.45", "N -0.08 -0.08 -0.13 0.49", "Ge -0.91 -1.27 2.17 0.00", "Ge 0.96 0.31 -1.74 0.00", "Ge -1.79 0.77 0.27 0.00", "Ge 0.85 -2.98 -0.02 0.01", "O 0.61 1.72 -2.69 0.00"]}, "spin_on_all_atoms_by_element": {"HSE06": {"Ge": 0.02, "N": 0.94, "O": 0.05}, "DD-PBE0": {"Ge": 0.01, "N": 0.95, "O": 0.04}, "r²SCAN": {"Ge": 0.01, "N": 0.93, "O": 0.06}, "PBEsol": {"Ge": 0.03, "N": 0.89, "O": 0.08}}, "isotopes": {"¹⁴N": {"I": "1", "γ/2π_MHz/T": 3.078, "Q_barn": 0.02044, "natural_abundance_percent": 99.632, "tests_on_radicals": {"with s-like spin": {"all_electron_a_in_HSE06_MHz": 127, "VASP's_error_percent": {"HSE06": 2, "r²SCAN": 13, "PBEsol": 5}}, "with pure p spin": {"all_electron_a_in_HSE06_MHz": 26.2, "VASP's_error_percent": {"HSE06": 6, "r²SCAN": 67, "PBEsol": 22}}, "VASP's_error_in_b_in_HSE06_percent": 3}}, "¹⁷O": {"I": "5/2", "γ/2π_MHz/T": -5.774, "Q_barn": -0.0256, "natural_abundance_percent": 0.038, "tests_on_radicals": {"with s-like spin": {"all_electron_a_in_HSE06_MHz": -275, "VASP's_error_percent": {"HSE06": 3, "r²SCAN": 15, "PBEsol": 6}}, "with pure p spin": {"all_electron_a_in_HSE06_MHz": -58.8, "VASP's_error_percent": {"HSE06": 5, "r²SCAN": 69, "PBEsol": 19}}, "VASP's_error_in_b_in_HSE06_percent": 2}}, "⁷³Ge": {"I": "9/2", "γ/2π_MHz/T": -1.49, "Q_barn": -0.19, "natural_abundance_percent": 7.73, "tests_on_radicals": {"with s-like spin": {"all_electron_a_in_HSE06_MHz": -209, "VASP's_error_percent": {"HSE06": -3, "r²SCAN": -4, "PBEsol": 0}}, "with pure p spin": {"all_electron_a_in_HSE06_MHz": -60.2, "VASP's_error_percent": {"HSE06": -12, "r²SCAN": -18, "PBEsol": 1}}, "VASP's_error_in_b_in_HSE06_percent": -1}}}, "about_the_shells": "No symmetry was imposed on the runs. The approximate point group has those of the crystal's operations that keep the nearby atoms within 0.07 Å (0.2 Å in a flexible network, if its bonds match), and the main spins and their couplings within 15%, in HSE06 or on a mesh if one was run. Spins and tensors are averaged over it, since the supercell and its k-point often have less symmetry than the defect. Where they split like nuclei by more than that, the group found is too low. A shell is the nuclei of one element that lie about as far from the defect's middle and whose principal values match within about 5% of the largest, by symmetry or by chance. Its values are their mean, and its place, neighbours and axis are those of one of them. Only the defect's own atoms, those with the most spin and the most strongly coupled are given, and none that lies nearly as close to the defect's image in the next cell. The values are for one frozen structure, whose spin can be gathered on fewer atoms than ESR finds. A real centre that hops or tunnels between like distortions shows their average, and one on another of the host's sites may differ.", "approximate_point_group": "C1", "shells": [{"nucleus": "¹⁴N", "count": 1, "role": "the defect's own and the one with the most spin in HSE06", "place_Å": "-0.08 -0.08 -0.13", "neighbours": "1 N at 1.35 Å and 2 Ge at 1.95 to 1.96 Å", "spin_on_each_atom": {"HSE06": 0.486, "DD-PBE0": 0.494, "r²SCAN": 0.484, "PBEsol": 0.461}, "spin_in_its_sphere_in_HSE06": {"s": 0.016, "p": 0.326}, "isotropic_a_MHz": {"HSE06": 29.5, "DD-PBE0": 33.2, "r²SCAN": 40.7, "PBEsol": 18.7}, "core's_part_of_a_in_HSE06_MHz": -26.4, "axial_b_MHz": {"HSE06": 26.2, "DD-PBE0": 26.6, "r²SCAN": 26.3, "PBEsol": 24.0}, "principal_values_in_HSE06_MHz": [81.8, 3.93, 2.76], "axis_of_b_in_HSE06": "0.65 0.45 0.62", "quadrupole_coupling_eQVzz/h_MHz": {"HSE06": 3.34, "DD-PBE0": 3.35, "r²SCAN": 3.41, "PBEsol": 3.23}, "η_in_HSE06": 0.47}, {"nucleus": "¹⁴N", "count": 1, "role": "the defect's own", "place_Å": "0.08 -1.25 0.52", "from_the_nearest_atom_with_the_most_spin_Å": 1.35, "neighbours": "1 N at 1.35 Å and 2 Ge at 1.92 to 1.96 Å", "spin_on_each_atom": {"HSE06": 0.45, "DD-PBE0": 0.455, "r²SCAN": 0.445, "PBEsol": 0.432}, "spin_in_its_sphere_in_HSE06": {"s": 0.014, "p": 0.295}, "isotropic_a_MHz": {"HSE06": 25.8, "DD-PBE0": 29.1, "r²SCAN": 36.0, "PBEsol": 16.4}, "core's_part_of_a_in_HSE06_MHz": -24.0, "axial_b_MHz": {"HSE06": 24.0, "DD-PBE0": 24.3, "r²SCAN": 23.9, "PBEsol": 22.2}, "principal_values_in_HSE06_MHz": [73.8, 2.21, 1.48], "axis_of_b_in_HSE06": "0.79 0.35 0.50", "quadrupole_coupling_eQVzz/h_MHz": {"HSE06": 3.36, "DD-PBE0": 3.38, "r²SCAN": 3.43, "PBEsol": 3.24}, "η_in_HSE06": 0.62}, {"nucleus": "¹⁷O", "count": 1, "place_Å": "-2.52 0.37 -1.24", "from_the_nearest_atom_with_the_most_spin_Å": 2.72, "neighbours": "2 Ge at 1.73 to 1.75 Å", "spin_on_each_atom": {"HSE06": 0.013, "DD-PBE0": 0.012, "r²SCAN": 0.014, "PBEsol": 0.015}, "spin_in_its_sphere_in_HSE06": {"s": 0.002, "p": 0.008}, "isotropic_a_MHz": {"HSE06": -19.9, "DD-PBE0": -18.9, "r²SCAN": -22.6, "PBEsol": -24.3}, "core's_part_of_a_in_HSE06_MHz": 0.93, "axial_b_MHz": {"HSE06": -1.99, "DD-PBE0": -1.93, "r²SCAN": -2.18, "PBEsol": -2.17}, "principal_values_in_HSE06_MHz": [-23.9, -18.1, -17.8], "axis_of_b_in_HSE06": "0.88 -0.20 0.43", "quadrupole_coupling_eQVzz/h_MHz": {"HSE06": -7.61, "DD-PBE0": -7.65, "r²SCAN": -7.34, "PBEsol": -7.35}, "η_in_HSE06": 0.53}, {"nucleus": "⁷³Ge", "count": 1, "place_Å": "0.96 0.31 -1.74", "from_the_nearest_atom_with_the_most_spin_Å": 1.95, "neighbours": "3 O at 1.72 to 1.74 Å and 1 N at 1.95 Å", "spin_on_each_atom": {"HSE06": 0.0, "DD-PBE0": -0.001, "r²SCAN": -0.001, "PBEsol": 0.003}, "spin_in_its_sphere_in_HSE06": {"s": -0.003, "p": -0.006, "d": 0.003}, "isotropic_a_MHz": {"HSE06": 9.58, "DD-PBE0": 10.3, "r²SCAN": 10.4, "PBEsol": 8.03}, "axial_b_MHz": {"HSE06": 0.45, "DD-PBE0": 0.5, "r²SCAN": 0.51, "PBEsol": 0.35}, "principal_values_in_HSE06_MHz": [10.5, 9.27, 9.0], "axis_of_b_in_HSE06": "-0.64 -0.02 0.77", "quadrupole_coupling_eQVzz/h_MHz": {"HSE06": -47.4, "DD-PBE0": -48.3, "r²SCAN": -45.2, "PBEsol": -44.3}, "η_in_HSE06": 0.56}, {"nucleus": "¹⁷O", "count": 1, "place_Å": "-0.04 -3.74 -1.28", "from_the_nearest_atom_with_the_most_spin_Å": 3.84, "neighbours": "2 Ge at 1.73 to 1.74 Å", "spin_on_each_atom": {"HSE06": 0.015, "DD-PBE0": 0.014, "r²SCAN": 0.018, "PBEsol": 0.02}, "spin_in_its_sphere_in_HSE06": {"p": 0.013}, "isotropic_a_MHz": {"HSE06": -2.35, "DD-PBE0": -2.36, "r²SCAN": -3.63, "PBEsol": -2.7}, "core's_part_of_a_in_HSE06_MHz": 2.26, "axial_b_MHz": {"HSE06": -2.87, "DD-PBE0": -2.69, "r²SCAN": -3.32, "PBEsol": -3.5}, "principal_values_in_HSE06_MHz": [-8.08, 0.52, 0.51], "axis_of_b_in_HSE06": "-0.10 0.76 0.64", "quadrupole_coupling_eQVzz/h_MHz": {"HSE06": -7.79, "DD-PBE0": -7.84, "r²SCAN": -7.52, "PBEsol": -7.5}, "η_in_HSE06": 0.63}, {"nucleus": "⁷³Ge", "count": 1, "place_Å": "-0.91 -1.27 2.17", "from_the_nearest_atom_with_the_most_spin_Å": 2.72, "neighbours": "3 O at 1.71 to 1.74 Å and 1 N at 1.92 Å", "spin_on_each_atom": {"HSE06": 0.002, "DD-PBE0": 0.001, "r²SCAN": 0.001, "PBEsol": 0.004}, "spin_in_its_sphere_in_HSE06": {"s": -0.002, "p": -0.004, "d": 0.003}, "isotropic_a_MHz": {"HSE06": 7.27, "DD-PBE0": 7.93, "r²SCAN": 7.76, "PBEsol": 5.84}, "axial_b_MHz": {"HSE06": 0.39, "DD-PBE0": 0.42, "r²SCAN": 0.43, "PBEsol": 0.32}, "principal_values_in_HSE06_MHz": [8.04, 7.14, 6.63], "axis_of_b_in_HSE06": "-0.45 0.28 0.85", "quadrupole_coupling_eQVzz/h_MHz": {"HSE06": -37.2, "DD-PBE0": -38.3, "r²SCAN": -34.6, "PBEsol": -33.5}, "η_in_HSE06": 0.11}, {"nucleus": "¹⁷O", "count": 1, "place_Å": "0.17 -0.84 3.44", "from_the_nearest_atom_with_the_most_spin_Å": 3.66, "neighbours": "2 Ge at 1.72 to 1.75 Å", "spin_on_each_atom": {"HSE06": 0.009, "DD-PBE0": 0.008, "r²SCAN": 0.011, "PBEsol": 0.013}, "spin_in_its_sphere_in_HSE06": {"s": 0.001, "p": 0.007}, "isotropic_a_MHz": {"HSE06": -4.16, "DD-PBE0": -4.02, "r²SCAN": -5.05, "PBEsol": -4.7}, "core's_part_of_a_in_HSE06_MHz": 1.14, "axial_b_MHz": {"HSE06": -1.67, "DD-PBE0": -1.54, "r²SCAN": -1.99, "PBEsol": -2.15}, "principal_values_in_HSE06_MHz": [-7.5, -2.54, -2.44], "axis_of_b_in_HSE06": "-0.10 0.08 0.99", "quadrupole_coupling_eQVzz/h_MHz": {"HSE06": -7.78, "DD-PBE0": -7.82, "r²SCAN": -7.51, "PBEsol": -7.5}, "η_in_HSE06": 0.52}, {"nucleus": "⁷³Ge", "count": 1, "place_Å": "0.85 -2.98 -0.02", "from_the_nearest_atom_with_the_most_spin_Å": 3.04, "neighbours": "3 O at 1.72 to 1.75 Å and 1 N at 1.96 Å", "spin_on_each_atom": {"HSE06": 0.009, "DD-PBE0": 0.008, "r²SCAN": 0.008, "PBEsol": 0.013}, "spin_in_its_sphere_in_HSE06": {"s": -0.001, "p": -0.001, "d": 0.004}, "isotropic_a_MHz": {"HSE06": 3.33, "DD-PBE0": 4.5, "r²SCAN": 3.02, "PBEsol": -0.4}, "axial_b_MHz": {"HSE06": -0.66, "DD-PBE0": -0.63, "r²SCAN": -0.7, "PBEsol": -0.75}, "principal_values_in_HSE06_MHz": [4.31, 3.66, 2.02], "axis_of_b_in_HSE06": "0.93 -0.37 0.05", "quadrupole_coupling_eQVzz/h_MHz": {"HSE06": -31.6, "DD-PBE0": -32.2, "r²SCAN": -29.7, "PBEsol": -29.5}, "η_in_HSE06": 0.43}], "agreement_between_methods": {"about": "Each is against HSE06. The overlap is 1 − Σ|s − s′|/Σ(|s| + |s′|) over all atoms, and is 1 where their spins are the same. The counts and the mean are over the shells above that have a principal value of 5 MHz or more in HSE06, and the mean is of the changes' sizes, in the principal value whose axis lies nearest to that of HSE06's largest.", "DD-PBE0": {"overlap_of_the_atoms'_spins": 0.99, "shells_with_the_same_sign_of_a": "7 of 7", "same_strongest_shell": true, "mean_change_in_the_largest_principal_value_percent": 6}, "r²SCAN": {"overlap_of_the_atoms'_spins": 0.99, "shells_with_the_same_sign_of_a": "7 of 7", "same_strongest_shell": true, "mean_change_in_the_largest_principal_value_percent": 15}, "PBEsol": {"overlap_of_the_atoms'_spins": 0.96, "shells_with_the_same_sign_of_a": "7 of 7", "same_strongest_shell": true, "mean_change_in_the_largest_principal_value_percent": 19}}, "host_crystal": {"space_group": "P3_121", "primitive_cell_Å": ["4.9873 0.0000 0.0000", "-2.4936 4.3191 0.0000", "0.0000 0.0000 5.6746"], "supercell_matrix": [[0, 1, -2], [2, -1, 0], [-3, -2, 0]], "nearest_image_Å": 12.4}, "run_times": ["a rough start in PBEsol or PBEsol+U, an HSE06 relaxation, and the couplings in HSE06 and then in the three other methods, in VASP (126 atoms): 6,754 s on 16 vCPUs (AMD EPYC)."]}